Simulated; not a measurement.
{"formula": "Y5GaS5", "space_group": "C2/m", "property": "plasma frequency and Fermi velocity", "method": {"name": "r²SCAN", "program": "The DFT code and BoltzTraP2 26.3.1", "known_error": "In our tests on 28 metals, its plasma frequencies missed the measured ones by 13% in the median and were mostly too high, most of all in the magnets Fe and FeSn, at 1.7 and 2.6 times the measured."}, "notes": ["BoltzTraP2 interpolated the bands from 4730 irreducible k-points. The sums over the Fermi surface are at 300 K, without spin–orbit coupling. The plasma frequency is Drude's, unscreened. All electrons are taken to have one mean free path λ, which isn't calculated. Correlations that make electrons heavier are left out."], "caution": "Some of these results are doubtful; see the notes after them.", "structure": {"cell": {"a": 12.636, "b": 5.586, "c": 7.952, "beta": 108.47}, "sites": [["Y", "2a", 0, 0, 0], ["Y", "4i", 0.3349, 0, 0.6631], ["Y", "4i", 0.3397, 0, 0.1756], ["Ga", "2b", 0, 0.5, 0], ["S", "2d", 0, 0.5, 0.5], ["S", "4i", 0.1747, 0, 0.3328], ["S", "4i", 0.1737, 0, 0.8429]], "relaxed_in": "r²SCAN", "starting_structure": "a calculated one from the Alexandria database"}, "values": {"plasma_frequency_eV": 1.11, "rms_fermi_velocity_1e5_m_per_s": 2.94, "resistivity_times_mean_free_path_1e-16_ohm_m2": 128, "lowest_plasma_frequency_eV": 0.98, "highest_plasma_frequency_eV": 1.18, "resistivity_times_mean_free_path_along_best_axis_1e-16_ohm_m2": 116, "resistivity_times_mean_free_path_along_worst_axis_1e-16_ohm_m2": 146}, "ground_state": {"method": "r²SCAN", "program": "dft", "energy_above_hull_meV_per_atom": 66, "magnetic_order": "none"}, "notes_on_the_results": {"notes": ["The plasma frequency is 1.18 eV at 13° from [10−1], 1.14 along b and 0.98 at 13° from [101], with a root mean square of 1.11. On their own k-mesh, these sums have 0.13 states per eV and atom at the Fermi level.", "The resistivity times λ is 116 × 10⁻¹⁶ Ω m² along b, 127 at 9° from c and 146 at 9° from the normal to the bc plane, with a harmonic mean of 128.", "In this method it has few carriers, whose number rests on a slight overlap of the bands, so these figures are only rough."]}, "run_times": {"this_property": ["r²SCAN single point with band energies, 11 runs (11 atoms, 200 k-points): from 9 s (bands at 320 k-points) to 50 s (bands at 1,576 k-points) on 16 vCPUs, summing to 4.0 min.", "BoltzTraP2, band interpolation and Boltzmann transport, 4 runs (11 atoms, 5 bands): from 2 s (86 irreducible k-points) to 11 s (1,598 irreducible k-points) on 4 vCPUs (AMD EPYC), summing to 18 s.", "BoltzTraP2, band interpolation and Boltzmann transport (11 atoms, 5 bands, 4,730 irreducible k-points): 50 s on 32 vCPUs (AMD EPYC).", "Together these used 92 vCPU-minutes."]}}